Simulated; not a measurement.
{"formula": "RbTlSiSeS2", "space_group": "C2/m", "property": "relaxed structure and formation energy", "method": {"name": "r²SCAN+rVV10", "program": "our DFT code"}, "notes": ["The values with spin–orbit coupling rest on a further run, with no atom moved. All the others leave it out. In our tests on six compounds, our DFT code and VASP differed by 0.01 eV per atom on average in the coupling's effect on the formation energy.", "The hull is built from a list of measured and predicted phases of these elements, in the same method. Most of those were relaxed by a learned potential and then loosely by DFT, which in a few left the potential's cell as it was.", "Without spin–orbit coupling, which lowers free atoms of Tl, Pb, Bi and Po, the cohesive energy is too high.", "A label such as S1 counts that element's sites, in the structure's order.", "Our list of phases has no other structure of this formula, so none was compared.", "The gap in r²SCAN+rVV10 is typically 20 to 30% too narrow, by our tests."], "structure": {"cell": {"a": 13.043, "b": 6.77, "c": 9.552, "beta": 125.22}, "sites": [["Rb", "4i", 0.2157, 0, 0.8344], ["Tl", "4i", 0.4021, 0, 0.6079], ["Si", "4i", 0.1128, 0, 0.1783], ["Se", "4i", 0.1071, 0, 0.4071], ["S", "4g", 0, 0.2387, 0], ["S", "4i", 0.2934, 0, 0.2365]], "relaxed_in": "r²SCAN+rVV10", "before_relaxation": {"source": "a calculated one from the Open Quantum Materials Database", "space_group": "P-1", "cell": {"a": 6.882, "b": 7.497, "c": 8.748, "alpha": 74.29, "beta": 67.55, "gamma": 64.2}, "sites": [["Rb", "2i", 0.216, 0.4094, 0.1716], ["Tl", "2i", 0.3863, 0.8006, 0.4087], ["Si", "2i", 0.1134, 0.9498, 0.8278], ["Se", "2i", 0.1252, 0.1803, 0.6001], ["S", "2i", 0.2353, 0.9951, 0.0068], ["S", "2i", 0.2787, 0.6537, 0.7735]]}}, "values": {"formation_energy_eV_per_atom": -0.97, "energy_above_hull_meV_per_atom": 2, "cohesive_energy_eV_per_atom": 3.78, "band_gap_eV": 2.43, "gap_is_direct": false, "least_direct_gap_eV": 2.75, "density_g_per_cm3": 4.44, "volume_Å3_per_atom": 28.71, "magnetic_order": "none", "formation_energy_with_spin_orbit_eV_per_atom": -0.946, "band_gap_with_spin_orbit_eV": 2.37, "least_direct_gap_with_spin_orbit_eV": 2.57, "dimensions_of_bonding": 3, "is_polar": false, "nearest_neighbours_Å": {"Si–S": 2.09, "Si–Se": 2.23, "Tl–S": 2.97, "Rb–S": 3.36}, "neighbours": {"Rb": "5 S (1 at 3.36, 2 at 3.44 and 2 at 3.55 Å) and 2 Se at 3.44 and 3.46 Å [2 more S at 4.26 Å]", "Tl": "2 S at 2.97 and 3.34 Å and 3 Se (1 at 3.16 and 2 at 3.39 Å) [2 more S at 3.64 Å]", "Si": "3 S (1 at 2.09 and 2 at 2.19 Å) and 1 Se at 2.23 Å [SiS₃Se tetrahedron, angles 95 to 114°]", "Se": "1 Si at 2.23 Å, 3 Tl (1 at 3.16 and 2 at 3.39 Å) and 2 Rb at 3.44 and 3.46 Å", "S1": "2 Si at 2.19 Å (85° apart) and 2 Rb at 3.55 Å", "S2": "1 Si at 2.09 Å, 2 Tl at 2.97 and 3.34 Å and 3 Rb (1 at 3.36 and 2 at 3.44 Å)"}, "shortest_distances_of_other_pairs_Å": {"Si–Si": 2.95, "Tl–Si": 3.64}, "lowest_mixture_of_other_formulas": [{"formula": "Rb2Si2S5", "space_group": "C2/c", "share_of_atoms": 0.375, "formation_energy_eV_per_atom": -1.181, "structure_is_by_analogy": true}, {"formula": "Tl4SiSe4", "space_group": "C2/c", "share_of_atoms": 0.375, "formation_energy_eV_per_atom": -0.532, "structure_is_from": "the Materials Project"}, {"formula": "Rb2SiS3", "space_group": "C2/m", "share_of_atoms": 0.25, "formation_energy_eV_per_atom": -1.32, "structure_is_from": "the Materials Project"}], "energy_above_that_mixture_meV_per_atom": 2}, "notes_on_the_results": {"notes": ["DFT reaches this structure both by itself and after a learned potential has taken the relaxation's first steps. No distortion of lower symmetry was looked for, except any that an order of spins or orbitals brings, so the crystal may be unstable against one.", "The crystal's relaxation began in space group P-1 with 12 atoms in the primitive cell, and ended within 0.03 Å of the higher symmetry of space group C2/m.", "Through its 3 Se and 2 S, Tl shares edges with 3 Tl and 1 Si, and corners with 2 Tl (Tl–Se–Tl 176°) and 3 Si. Through its 1 Se and 3 S, Si shares edges with 1 Tl and 1 Si, and corners with 3 Tl. That count leaves out Rb.", "The formation energy is relative to bcc Rb, hcp Tl, diamond Si, trigonal Se and orthorhombic S₈.", "No moments survive from a start with parallel spins.", "The band gap is indirect, from the zone-boundary point k = (0.5, 0.5, 0) to a point near k = (0, 0, 0.4). The least direct gap lies at the zone-boundary point k = (0.5, 0.5, 0). Here k is in the reciprocal axes of the conventional cell."], "on_the_method": {"known_error": "On compounds with a large volume per atom in our tests, it missed measured formation enthalpies by 0.06 eV per atom and volumes by 1.7% on average. Its competing phases and elements may have used any of our builds. Put on one zero, their energies agreed within 0.13 meV per atom in nine of ten, but about one magnetic run in fifty ended in another state."}}, "run_times": {"relaxation_and_ground_state": ["The learned potential PET-MAD, first guess at the structure, which DFT may not use (12 atoms): 7 s on 4 vCPUs (AMD EPYC).", "Our DFT code, r²SCAN+rVV10 single point, 2 runs (12 atoms, 36 k-points, spin-polarised): 16 to 19 s each on 16 vCPUs (Intel Xeon).", "Our DFT code, r²SCAN+rVV10 single point (12 atoms, 18 k-points): 11 s on 4 vCPUs (Intel Xeon).", "Our DFT code, r²SCAN+rVV10 relaxation, 4 runs (12 atoms): from 9 s (18 k-points, 6 steps) to 21 s (36 k-points, 9 steps) on 16 vCPUs (Intel Xeon), summing to 55 s.", "Our DFT code, r²SCAN+rVV10 single point with band energies, 2 runs (12 atoms, 36 k-points): 5 s (bands at 54 k-points) and 16 s (bands at 124 k-points) on 16 vCPUs.", "Our DFT code, r²SCAN+rVV10+SOC single point with band energies (12 atoms, 18 k-points, bands at 14 k-points): 11 s on 16 vCPUs (Intel Xeon).", "Together these used 34 vCPU-minutes."]}}